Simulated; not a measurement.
{"series": "Substitutional Bi at the 90° Shockley partial (single period) in diamond-cubic elements", "what_changes": "the host", "about": "These values are gathered from the members' own records, and the series may have further members that aren't given here. A pair of members is compared in the methods that have both. The methods disagree on it if two put it in opposite orders, each by more than any stated margin, and it's otherwise too close to tell if one is within that margin. Signs are counted likewise. A percentage is null where the mean size is within the margin. Agreement between methods doesn't show that they're right.", "quantities": [{"quantity": "the binding energy at the best place found, with the Fermi level at mid-gap unless a note says otherwise, in eV (positive for attraction)", "methods_and_checks": ["Plane-wave PAW DFT, on periodic arrays of dislocations 1 to 4 nm apart. r²SCAN relaxed the structures, and the other methods are single points. This kind of calculation missed its small check against measurements. In Si, r²SCAN binds neutral O 44% and neutral B 90% more strongly than measured, and neutral Au 53% more weakly, though measurements average over sites. A weaker check of sites, mostly against images of nitride alloys, passed with 9 of 10: in eight cases in GaN, AlN and diamond (four from one experiment) r²SCAN puts the solute on the observed side of the core, as its size alone would, and in GaN it picks the dislocation that gathers more Al, but not the one that gathers more Mg. Binding energies in other hosts, and the charge levels, are unchecked."], "members": [{"member": "Si", "note": "Its charge is +1 at the core and +1 in the perfect crystal.", "r²SCAN": 0.48, "HSE06": 0.45, "dielectric-dependent r²SCAN hybrid": 0.47}, {"member": "Ge", "note": "Its charge is −1 at the core and +1 in the perfect crystal. Its record lists other doubts."}]}]}